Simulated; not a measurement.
{"formula": "CuAgAl2", "space_group": "Cmcm", "property": "electric field gradients and quadrupole couplings", "method": {"name": "r²SCAN", "program": "dft", "known_error": "In our tests on 74 crystals, 83 quadrupole couplings of various elements lay typically 10% from the measured ones, and within 25% four times in five, though small ones can be far off."}, "notes": ["The gradients are for atoms at rest. Vzz is the tensor's principal value of largest size. A coupling is the size of eQVzz/h, for the isotope's tabulated quadrupole moment Q (Stone, IAEA, INDC(NDS)-0833, 2021). A site's number counts its element's sites in the structure's order."], "caution": "Some of these results are doubtful; see the notes after them.", "values": {"sites": {"Cu": {"Vzz_1e21_V_per_m2": -0.51, "asymmetry": 0.31, "Vzz_axis": "along b", "isotope": "63Cu", "quadrupole_coupling_size_MHz": 2.69, "highest_NQR_line_MHz": 1.37}, "Ag": {"Vzz_1e21_V_per_m2": -2.93, "asymmetry": 0.96}, "Al1": {"Vzz_1e21_V_per_m2": 1.5, "asymmetry": 0.56, "isotope": "27Al", "quadrupole_coupling_size_MHz": 5.3, "highest_NQR_line_MHz": 1.51}, "Al2": {"Vzz_1e21_V_per_m2": -0.61, "asymmetry": 0.34, "isotope": "27Al", "quadrupole_coupling_size_MHz": 2.17, "highest_NQR_line_MHz": 0.637}}}, "structure": {"cell": {"a": 2.832, "b": 19.863, "c": 4.23}, "sites": [["Cu", "4c", 0, 0.0442, 0.25], ["Ag", "4c", 0, 0.7936, 0.25], ["Al", "4c", 0, 0.4366, 0.25], ["Al", "4c", 0, 0.6529, 0.25]], "relaxed_in": "r²SCAN", "starting_structure": "a calculated one from the Alexandria database"}, "ground_state": {"method": "r²SCAN", "program": "dft", "energy_above_hull_meV_per_atom": 91, "magnetic_order": "none"}, "notes_on_the_results": {"notes": ["At Cu, a coarser mesh of k-points changes the gradient by 9%.", "By Löwdin's projections, Cu's d orbitals hold 9.70 electrons, and dxy + dx²−y² − (dxz + dyz)/2 − dz² is 0.00, with z along the axis of Vzz. These counts move charge from anions to cations, so they compare only between sites with like neighbours, and to about 0.03 electron. A positive imbalance makes Vzz more positive, but uneven p orbitals, which aren't counted, often outweigh it.", "At Ag, Al1 and Al2, a coarser mesh of k-points may change the gradient by up to a quarter, or by 0.04 × 10²¹ V/m² where it is small.", "Where the asymmetry is near 1, Vzz's sign and axis say little."]}, "run_times": {"this_property": ["r²SCAN single point with electric field gradients, 2 runs (8 atoms): 22 s (3,600 k-points) and 25 s (1,980 k-points) on 16 vCPUs (Intel Xeon).", "r²SCAN single point (8 atoms, 800 k-points): 40 s on 4 vCPUs (Intel Xeon).", "Together these used 15 vCPU-minutes."]}}